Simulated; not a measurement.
{"formula": "NaI", "space_group": "Fm-3m", "property": "the electronic and static permittivities, Born charges and optical vibrations at Γ", "method": {"name": "the dielectric response, starting from the crystal as relaxed in r²SCAN+D3", "program": "our DFT code", "run_in": "r²SCAN+D3", "as_run": ["Our DFT code calculated the response to a field and the vibrations at Γ by perturbation theory in r²SCAN+D3, for the relaxed crystal."], "by_quantity": ["birefringence: r²SCAN+D3, of the electrons alone, at long wavelengths; in size", "refractive index: r²SCAN+D3, of the electrons alone, at long wavelengths"], "in_general": "Perturbation theory gives the electronic permittivity and, except in most magnets, the Born charges. Where it can't take the ground state's functional, another stands in. Harmonic vibrations give the ions' part. Against measurements, r²SCAN's electronic permittivity was typically 5% off (HSE06's 2%), at worst 31% high or 66% low, and the top frequency 3%. Across 120 crystals, r²SCAN's static permittivity was typically 4% off below 20, and 21% above. Our DFT code gives the electrons' response and force constants. A repeat uses VASP. Our own scripts take slopes where runs give only forces or Berry phases, impose symmetry and sum rules, find the modes, and apply Gonze and Lee's formulas."}, "notes": ["Our DFT code calculated the response to a field and the vibrations at Γ by perturbation theory in r²SCAN+D3, for the relaxed crystal."], "values": {"electronic_permittivity": 3.21, "static_permittivity": 6.5, "refractive_index": 1.792, "birefringence": 0, "lowest_optical_vibration_at_Γ_in_cm⁻¹": 126, "highest_vibration_at_Γ_without_the_longitudinal_shift_in_cm⁻¹": 126, "highest_vibration_at_Γ_with_the_longitudinal_shift_in_cm⁻¹": 179}, "structure": {"cell": {"a": 6.39}, "sites": [["Na", "4a", 0, 0, 0], ["I", "4b", 0.5, 0.5, 0.5]], "relaxed_in": "r²SCAN+D3", "starting_structure": "a measured one from the Crystallography Open Database"}, "notes_on_the_results": {"notes": ["Electronic permittivity ε∞, with the ions held: 3.21. Well below the gap and above the vibrations, the mean gives a refractive index of 1.792.", "Born charges in e, as means over directions: Na +1.16, I −1.16.", "Static permittivity, with the ions free and the cell held: 6.47. The ions' part comes from the vibration at 126 cm⁻¹, whose kinetic energy is 85% Na and 15% I.", "Optical vibrations at Γ, without the longitudinal shift, in cm⁻¹: 126* (×3). Those marked * are infrared-active. With the field that a long polar wave brings, the highest frequency in any direction is 179 cm⁻¹."]}, "run_times": {"this_calculation": ["Our DFT code, r²SCAN+D3 DFPT Γ-point phonons, permittivity and Born charges with their ground state (2 atoms, 5×5×5 k-mesh, 6×6×6 k-mesh for the field's response in a reduced basis): 26 s on 4 vCPUs (Intel Xeon)."]}}